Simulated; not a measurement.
{"formula": "AgTiTeO6", "space_group": "C2/c", "property": "refractive index and optical absorption", "method": {"name": "r²SCAN by independent particles, moved to HSE06's gap, without excitons, local fields, phonons or spin–orbit coupling", "program": "dft", "known_error": "We have no test on magnets, and in our tests on 54 other crystals with direct gaps over 1.2 eV, it missed the refractive index measured below the gap by 3% on average."}, "notes": ["The onsets share the error of HSE06's gap. We have no test on such magnets, and in our tests on 44 magnetic insulators of 3d metals HSE06 missed the measured gap by 0.7 eV on average.", "The remaining notes are on the crystal's structure and ground state.", "r²SCAN can choose the wrong magnetic order, or give one to a crystal that really has none."], "caution": "Some of these results are doubtful; see the notes after them.", "values": {"refractive_index_at_long_wavelengths": 2.39, "electronic_permittivity": 5.73, "refractive_index_at_589_nm": 3.19, "refractive_index_at_589_nm_by_polarisation": {"along b": 2.64, "at 44° from a": 2.76, "at 46° from c": 4.0}, "birefringence_at_long_wavelengths": 0.292, "birefringence_at_589_nm": 1.356, "abbe_number": null, "onset_of_direct_absorption_at_1_per_μm_eV": 2.04, "onset_above_band_gap_eV": 0.14, "onset_of_direct_absorption_at_10_per_μm_eV": 2.24, "direct_absorption_at_589_nm_per_μm": 2.0, "efficiency_of_an_ideal_solar_cell_0.5_μm_thick_by_direct_absorption_percent": 19.6}, "structure": {"cell": {"a": 5.06, "b": 9.23, "c": 9.566, "beta": 92.05}, "sites": [["Ag", "4a", 0, 0, 0], ["Ti", "4e", 0, 0.3036, 0.25], ["Te", "4e", 0, 0.6323, 0.25], ["O", "8f", 0.1462, 0.472, 0.3573], ["O", "8f", 0.193, 0.1524, 0.3649], ["O", "8f", 0.1943, 0.2274, 0.8571]], "relaxed_in": "r²SCAN", "starting_structure": "a calculated one from the Alexandria database"}, "ground_state": {"method": "r²SCAN", "program": "dft", "energy_above_hull_meV_per_atom": 28, "magnetic_order": "antiferromagnetic"}, "notes_on_the_results": {"notes": ["Every transition is moved up by 1.36 eV, which makes the least direct gap 2.03 eV, as in HSE06. The band gap in HSE06 is 1.90 eV, and without phonons nothing is absorbed between the two.", "The transition across r²SCAN's least direct gap is weak: its Kane energy 2|p|²/m is 0.03 eV, as a mean over polarisations. No transition at that point up to 3.0 eV higher has a mean Kane energy of 1 eV.", "Some polarisation reaches 1 per μm at 2.03 eV, and at 2.18 eV all of them do, a spread of 0.15 eV. The first polarisation lies along b and the last at 9° from c, 90° apart.", "Up to 9 eV, the mean ε₂, smoothed by 0.1 eV, has peaks of 9.0 at 2.3 eV, 3.0 at 3.0 eV, 2.6 at 3.9 eV and 4.2 at 5.7 eV.", "Light of 589 nm lies above the direct gap, so the index there is the real part of a complex one, which we haven't tested and which can change fast with the wavelength. The mean index doesn't rise from 656 nm to 486, where it is 2.81 and 2.16, so it has no Abbe number.", "Sunlight (AM1.5G) offers 17.0 mA/cm² above the band gap of 1.90 eV, of which a film 500 nm thick on a mirror, with no reflection at its front, absorbs 13.4 by direct transitions. With only the radiative loss of a perfect absorber with that gap, a film's efficiency would be 19.6%. That is as uncertain as the absorption near the edge.", "The shift exceeds the gap that it corrects, so the strength of the absorption near the edge is uncertain. Where that absorption is strong, the index is uncertain too, even at long wavelengths. In a magnet one shift for all transitions is crude, and those within an ion's own shell, which colour many such crystals, are missing. If p, d or f levels of Te form a band edge, spin–orbit coupling mixes them, which can brighten a weak or forbidden transition, though not one that parity forbids, and can shrink the spread between polarisations.", "The remaining notes are on the crystal's structure and ground state.", "The crystal's relaxation began in space group P-31c with 18 atoms in the primitive cell, and didn't keep that symmetry.", "Against the structure on which the magnetic orders were first compared, the lowest one's relaxation strains the crystal by up to 3.1% and shifts atoms by up to 0.38 Å.", "Without a U, the gap in r²SCAN of a compound with moments on an open d shell can be several times too narrow."]}, "run_times": {"this_property": ["HSE06 single point with band energies (36 atoms, 16 k-points, bands at 9 k-points, spin-polarised): 1.9 min on 16 vCPUs (AMD EPYC).", "r²SCAN single point with independent-particle optics (36 atoms, 384 k-points, 286 bands, k·p interpolation between the k-points, spin-polarised): 8.7 min on 16 vCPUs (AMD EPYC).", "r²SCAN single point with independent-particle optics (36 atoms, 384 k-points, 1 k-point for the optics, 65 empty bands, spin-polarised): 2.7 min on 16 vCPUs (AMD EPYC).", "Together these used 3.5 vCPU-hours."]}}